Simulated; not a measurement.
{"formula": "Rb2PdC2", "space_group": "P-3m1", "property": "electronic permittivity and Born charges", "method": {"name": "HSE06 perturbation theory, with the ions held, on the structure from r²SCAN", "program": "dft", "known_error": "In our tests of HSE06 on 19 crystals without moments, the electronic permittivity was typically 2% from the measured one, and at worst 35% too low."}, "notes": ["The indices and the reflectance, at normal incidence, hold well below the gap and above the vibrations, and the polarisability is by Clausius and Mossotti's relation. A single permittivity is a mean over directions, and the single index and the reflectance follow from the mean electronic permittivity. The principal indices are listed lowest first, and the birefringence is their spread.", "Tensors have x along a and y in the plane of a and b, and a Born tensor is that of the atom at its site's listed position, with a row for each direction of the field.", "The structure's stability wasn't tested in HSE06.", "The remaining notes are on the crystal's structure and ground state.", "In an intermetallic compound, boride, carbide or silicide of a transition metal, the gap in r²SCAN can be too wide as well as too narrow."], "structure": {"cell": {"a": 5.386, "c": 5.267}, "sites": [["Rb", "2d", "1/3", "2/3", 0.2834], ["Pd", "1a", 0, 0, 0], ["C", "2c", 0, 0, 0.3801]], "relaxed_in": "r²SCAN", "starting_structure": "a measured one from the Crystallography Open Database"}, "values": {"electronic_permittivity": 4.17, "refractive_index": 2.04, "principal_refractive_indices": [1.815, 1.815, 2.435], "birefringence": 0.62, "reflectance_below_the_gap": 0.117, "electronic_polarisability_Å3_per_formula_unit": 16.2, "electronic_permittivity_tensor": [[3.3, 0, 0], [0, 3.3, 0], [0, 0, 5.93]], "born_charges_e": [{"site": "Rb", "mean": 1.14, "tensor": [[1.22, 0, 0], [0, 1.22, 0], [0, 0, 0.98]]}, {"site": "Pd", "mean": -1.37, "tensor": [[-0.94, 0, 0], [0, -0.94, 0], [0, 0, -2.23]]}, {"site": "C", "mean": -0.45, "tensor": [[-0.75, 0, 0], [0, -0.75, 0], [0, 0, 0.14]]}]}, "ground_state": {"method": "r²SCAN", "program": "dft", "energy_above_hull_meV_per_atom": 0, "magnetic_order": "none"}, "run_times": {"this_property": ["HSE06 single point (5 atoms, 48 k-points): 6 s on 16 vCPUs (AMD EPYC).", "HSE06 DFPT permittivity and Born charges with their ground state (5 atoms, 48 k-points, 896-point k-mesh for the field's response in a reduced basis, 1,280-point k-mesh for the sum of the electric susceptibility, 3×3×3 k-mesh for the exact exchange in that response): 6.6 min on 32 vCPUs (AMD EPYC).", "Together these used 3.6 vCPU-hours."]}}